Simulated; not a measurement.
{"formula": "LiAlF4", "space_group": "P2_1/c", "property": "refractive index and optical absorption", "method": {"name": "r²SCAN by independent particles, moved to HSE06's gap, without excitons, local fields, phonons or spin–orbit coupling", "program": "dft", "known_error": "In our tests on 54 crystals with direct gaps over 1.2 eV, it missed the refractive index measured below the gap by 3% on average, while Abbe numbers were about a quarter too high, and absorption near the edge was often only half the measured."}, "notes": ["The onsets rest on HSE06's gap, which is too narrow in such halides, and leave out excitons, which lower a real edge and so take back part of that error. In our tests on five, that gap lay from 1.5 eV under the measured edge of absorption to 0.3 above it.", "The remaining notes are on the crystal's structure and ground state.", "The gap of a halide in r²SCAN is typically 25 to 35% too narrow, by our tests."], "values": {"refractive_index_at_long_wavelengths": 1.38, "electronic_permittivity": 1.91, "refractive_index_at_589_nm": 1.39, "birefringence_at_long_wavelengths": 0.008, "birefringence_at_589_nm": 0.008, "abbe_number": 150, "onset_of_direct_absorption_at_1_per_μm_eV": 10.27, "onset_above_band_gap_eV": 0.07, "onset_of_direct_absorption_at_10_per_μm_eV": 11.21, "direct_absorption_at_589_nm_per_μm": 0, "efficiency_of_an_ideal_solar_cell_0.5_μm_thick_by_direct_absorption_percent": 0.0}, "structure": {"cell": {"a": 5.353, "b": 4.487, "c": 5.253, "beta": 113.18}, "sites": [["Li", "2a", 0, 0, 0], ["Al", "2d", 0.5, 0, 0.5], ["F", "4e", 0.1822, 0.1761, 0.3734], ["F", "4e", 0.3726, 0.7233, 0.6794]], "relaxed_in": "r²SCAN", "starting_structure": "a calculated one, made by putting other elements into a structure from the Materials Project or the Crystallography Open Database and relaxing it with the learned potential PET-OMat"}, "ground_state": {"method": "r²SCAN", "program": "dft", "energy_above_hull_meV_per_atom": 10, "magnetic_order": "none"}, "notes_on_the_results": {"notes": ["Every transition is moved up by 1.40 eV, which makes the least direct gap 10.20 eV, as in HSE06. That is also its band gap.", "The transition across r²SCAN's least direct gap, at Γ, is allowed: its Kane energy 2|p|²/m is 1.73 eV, as a mean over polarisations.", "Some polarisation reaches 1 per μm at 10.21 eV, and at 11.01 eV all of them do, a spread of 0.81 eV. The first polarisation lies at 15° from c and the last at 37° from a, 89° apart.", "Up to 17 eV, the mean ε₂, smoothed by 0.1 eV, has a peak of 1.4 at 16.0 eV."]}, "run_times": {"this_property": ["HSE06 single point with band energies (12 atoms, 75 k-points, bands at 7 k-points): 8 s on 16 vCPUs (Intel Xeon 6975P-C).", "r²SCAN single point with independent-particle optics (12 atoms, 150 k-points, 75-point k-mesh for the optics, 71 bands, k·p interpolation between the k-points): 48 s on 4 vCPUs (Intel Xeon).", "r²SCAN single point with independent-particle optics (12 atoms, 150 k-points, 1 k-point for the optics, 26 empty bands): 10 s on 4 vCPUs (Intel Xeon).", "Together these used 6.0 vCPU-minutes."]}}